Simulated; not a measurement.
{"formula": "C9H8Cl2O", "space_group": "P2_1/c", "property": "Bader charges", "method": {"name": "r²SCAN+rVV10, with Bader's analysis of the density", "program": "our DFT code", "known_error": "In our tests on over 100 crystals, our DFT code's and VASP's mean charges of an element differed by 0.01 e in the median, and by about 0.3 e at most, in perchlorates, where our DFT code's match a calculation with all the electrons."}, "notes": ["Sites are numbered by element in the order of the structure's list, and are given only where an element's atoms differ by 0.05 e or more.", "A Bader charge is not an oxidation state: in a salt it's usually smaller, and in an alloy it also counts how the atoms share the space.", "Our own script averages the atoms' charges, and gives any maximum of the density on a bond between two like atoms of a non-metal or metalloid to those atoms.", "The remaining notes are on the crystal's structure and ground state.", "In a crystal of molecules, the gap in r²SCAN+rVV10 was typically 35 to 45% narrower than by G₀W₀ in our tests."], "structure": {"cell": {"a": 6.436, "b": 9.8, "c": 13.99, "beta": 94.14}, "sites": [["C", "4e", 0.0233, -0.0122, 0.1545], ["C", "4e", 0.0748, 0.7474, 0.6136], ["C", "4e", 0.0998, 0.217, 0.34], ["C", "4e", 0.1398, 0.6113, 0.6105], ["C", "4e", 0.148, 0.0469, 0.7964], ["C", "4e", 0.2113, 0.1835, 0.7929], ["C", "4e", 0.3288, 0.5709, 0.5615], ["C", "4e", 0.3905, 0.2289, 0.7417], ["C", "4e", 0.4685, 0.1334, 0.6648], ["H", "4e", 0.0696, 0.094, 0.1507], ["H", "4e", 0.1637, 0.6743, 0.0798], ["H", "4e", 0.1498, 0.1116, 0.3376], ["H", "4e", 0.2335, 0.5334, 0.2634], ["H", "4e", 0.2834, -0.0254, -0.0083], ["H", "4e", 0.4288, 0.6581, 0.5492], ["H", "4e", 0.4183, 0.4938, 0.6031], ["H", "4e", 0.4729, 0.0265, 0.685], ["O", "4e", 0.471, 0.1596, 0.2545], ["Cl", "4e", 0.2786, 0.6772, 0.8657], ["Cl", "4e", 0.2829, 0.1494, 0.5628]], "relaxed_in": "r²SCAN+rVV10", "starting_structure": "a measured one from the Crystallography Open Database"}, "values": {"mean_charges_e": {"C": 0.11, "H": 0.08, "O": -1.19, "Cl": -0.22}, "charges_of_unlike_sites_e": {"C1": -0.03, "C2": -0.02, "C3": -0.04, "C4": -0.01, "C5": -0.05, "C6": -0.03, "C7": -0.03, "C8": 1.04, "C9": 0.19, "H1": 0.05, "H2": 0.06, "H3": 0.09, "H4": 0.1, "H5": 0.05, "H6": 0.03, "H7": 0.04, "H8": 0.19}, "mean_basin_volumes_Å3": {"C": 9.8, "H": 6.2, "O": 16.8, "Cl": 31.1}}, "ground_state": {"method": "r²SCAN+rVV10", "program": "our DFT code", "energy_above_hull_meV_per_atom": 204, "magnetic_order": "none"}, "notes_on_the_results": {"notes": ["The remaining notes are on the crystal's structure and ground state.", "Its volume ends 8% smaller than in the measured structure from which it began. The calculation leaves out thermal and zero-point expansion."]}, "run_times": {"this_property": ["Our DFT code, r²SCAN+rVV10 single point with Bader charges (80 atoms, 48 k-points): 68 s on 16 vCPUs (Intel Xeon)."]}}